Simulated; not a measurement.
{"material": "amorphous SiO₂/largely crystalline HfO₂ with an oxide layer of 50% Nb and 50% Ti", "family": "dipole layers between amorphous silica and largely crystalline hafnia", "design": {"dopant": "Nb", "codopant": "Ti", "share": 50}, "added_cations_1e14_per_cm2": {"Nb": 3.63, "Ti": 3.63}, "method": "Learned potentials made this structure. NEP89 quenched the two films, and PET-MAD relaxed them, and then, with every mass set to 25 u, melted the middle of the stack at 5000 K, held it at 3200 K for 4.5 ps, cooled it to 1400 K in 9 ps and then to 100 K, and relaxed it. r²SCAN at 500 eV (PAW, Γ point, dipole correction) then relaxed it for up to 12 steps, towards 0.12 eV/Å. Atoms tagged 0 stayed where the potentials put them, and those tagged 2 moved as one body. The undoped stacks' and crystalline oxides' values were calculated beforehand in the DFT code, with the same PAW files. A threshold shift is the vacuum step of a blank, which is the same stack with a layer of HfO₂, less this stack's.", "check_against_measurements": "This method missed its check: for six elements, differences between mean shifts were 0.32 V off, where 0.25 was allowed and predicting no change gives 0.44. That supports a large change's direction, and not its size. The other quantities are unchecked. No measured shift was compared for Nb. Measured with Ti alone, in other stacks: about +0.25 V for 1 nm of its oxide (Maeng et al., Applied Physics Letters 96, 082905, 2010).", "limits": "There is no silicon channel, gate metal or fixed charge, and the layer was put at the interface by hand. The potentials have no explicit long-range electrostatics. PET-MAD's energies favour large dipoles more than r²SCAN's do, so it probably exaggerates differences between layers. The slab's free faces can set its gap. The melt's height is fixed by an assumed volume for each oxide, which the added thickness mostly repeats.", "note": "This is one small glass. Its step scatters from glass to glass by 0.6 to 1.2 V, depending on the layer, so only the mean of many is a prediction. A state's shares are as the DFT code divides it among the atoms, and another division would give other shares.", "zero_of_the_shifts": "The blank only adds HfO₂ to HfO₂, which should shift nothing, yet its vacuum step lies 0.26 ± 0.05 V from that of the stack with no layer, for an unknown cause. So the zero of these shifts is unsure by about that much, and those from the blank were mostly more negative than the measured ones. This layer's mean shift is negative from the blank and positive from the stack with no layer, so the calculation doesn't show which way it moves a threshold.", "threshold_shift_of_all_cells_V": {"mean": -0.101, "standard_error": 0.06, "cells": 127, "mean_from_the_stack_with_no_layer": 0.162}, "r2SCAN": {"vacuum_step_hafnia_less_silica_eV": -1.208, "slab_gap_eV": 3.027, "highest_filled_state_shares": {"O": 0.95, "Si": 0.0, "Hf": 0.05, "Nb": 0.0, "Ti": 0.0}, "lowest_empty_state_shares": {"O": 0.22, "Si": 0.0, "Hf": 0.04, "Nb": 0.11, "Ti": 0.64}, "threshold_shift_V": -0.188, "largest_force_left_eV_per_angstrom": 0.118, "dopants": {"Nb": {"effective_coordination_number": 5.16, "oxygen_bond_angstrom": 1.946, "share_of_its_oxygens_on_Si": 0.23, "share_of_its_oxygens_on_Hf": 0.77}, "Ti": {"effective_coordination_number": 4.13, "oxygen_bond_angstrom": 1.855, "share_of_its_oxygens_on_Si": 0.33, "share_of_its_oxygens_on_Hf": 0.61}}, "Si_O_Si_bridges": 41, "oxygens_on_one_Si": 14, "O_O_bonds": 0}, "structure_from_the_learned_potentials": {"cell_angstrom": [10.5, 10.5, 29.0], "elements": "O O Si O Si O O O O O Si Si O O O O O O O Si O O Si O O O O O Si O O O O Si O Si O Si O O Si O O O Si O O O Si O Si Si Si Si Si O O O O O O O O O Si Si Si Si O Si O Si O O O Hf O O O O O O O Hf Hf O O O O O Hf Hf O O O O O O Hf Hf O O Hf O Hf O O Hf Hf O Hf Hf O O Hf O Hf O O Hf O O O O O O Hf O Hf O O Hf O O O Hf O Hf Hf O O Hf Hf O O O O O O O O O Nb O Nb O Ti Nb O O O Ti O O O Ti O Nb O Ti", "tags": "11101100100001111100010011001010101110101001101101000000001100000111111121221212111222211121221111211111122112211222122221212222112211121122211211111111111111111111111111", "positions_angstrom": [[2.616, 3.226, 11.817], [10.186, 4.659, 9.256], [1.197, 0.676, 9.042], [2.556, 7.418, 8.493], [2.021, 1.697, 11.786], [8.225, 1.067, 16.409], [2.048, 0.667, 7.666], [3.734, 3.728, 5.732], [1.233, 9.637, 9.589], [0.396, 8.59, 7.448], [4.088, 7.032, 8.143], [5.14, 9.681, 6.613], [4.251, 5.845, 7.055], [8.228, 1.507, 13.785], [5.974, 7.782, 15.577], [8.924, 3.862, 12.149], [0.328, 7.211, 9.708], [3.499, 5.559, 11.564], [7.866, 5.01, 7.343], [4.957, 4.532, 6.417], [5.914, 10.472, 7.815], [8.25, 10.424, 9.086], [1.022, 4.642, 8.306], [4.654, 8.32, 7.353], [3.923, 8.768, 11.136], [6.318, 8.977, 9.973], [7.579, 8.41, 7.644], [7.849, 2.363, 8.083], [7.375, 0.944, 15.031], [9.134, 9.117, 5.572], [5.939, 1.629, 15.273], [1.551, 3.405, 7.394], [7.278, 4.248, 9.738], [1.189, 8.236, 8.796], [5.962, 7.096, 11.798], [10.277, 5.862, 10.375], [1.519, 10.29, 15.383], [7.139, 3.821, 8.163], [6.346, 3.768, 12.037], [9.204, 5.132, 5.2], [2.299, 4.642, 11.06], [6.347, 9.361, 5.538], [3.873, 10.435, 5.94], [2.24, 4.733, 9.411], [5.264, 7.966, 10.642], [7.524, 7.031, 5.457], [8.166, 1.995, 10.642], [1.943, 1.506, 10.183], [2.306, 0.413, 6.082], [2.239, 8.668, 13.314], [7.704, 5.474, 5.795], [7.001, 9.549, 8.638], [0.225, 5.644, 5.588], [2.143, 3.384, 5.852], [7.676, 8.526, 6.018], [5.615, 3.677, 7.634], [6.231, 4.824, 5.388], [2.024, 1.841, 5.349], [4.897, 6.838, 9.502], [10.25, 1.405, 8.886], [0.423, 7.21, 5.132], [0.58, 5.734, 7.182], [1.295, 9.807, 5.417], [1.266, 4.502, 5.023], [0.193, 8.676, 5.857], [7.673, 3.476, 11.143], [5.446, 2.807, 16.286], [8.654, 1.465, 9.182], [8.944, 6.222, 11.204], [5.504, 9.174, 14.858], [2.171, 5.189, 18.464], [3.432, 9.439, 12.557], [9.224, 6.733, 22.142], [9.445, 4.345, 14.446], [7.474, 9.486, 23.916], [5.727, 8.197, 23.536], [3.706, 9.522, 18.304], [2.229, 4.213, 21.952], [6.347, 0.048, 18.134], [3.978, 1.803, 23.974], [0.233, 8.284, 19.623], [5.331, 7.666, 18.788], [6.037, 2.578, 17.814], [9.231, 2.954, 23.54], [0.476, 0.369, 22.441], [5.732, 4.205, 21.955], [0.48, 1.803, 23.969], [3.849, 2.994, 16.281], [6.217, 4.109, 15.721], [9.3, 0.425, 18.456], [9.225, 8.198, 23.534], [8.964, 9.289, 19.7], [3.972, 9.487, 23.91], [7.476, 7.046, 23.962], [3.972, 2.825, 19.881], [3.914, 0.014, 20.407], [0.349, 5.603, 20.403], [7.546, 6.102, 16.664], [7.476, 5.614, 22.436], [9.49, 4.845, 16.455], [7.443, 0.229, 20.263], [0.944, 0.507, 20.321], [5.611, 9.538, 19.689], [5.738, 5.215, 18.365], [1.994, 2.331, 20.06], [3.973, 7.048, 23.962], [3.976, 4.243, 23.908], [5.247, 5.389, 12.37], [0.85, 8.242, 14.712], [0.472, 9.489, 23.906], [3.975, 5.616, 22.436], [8.216, 7.902, 15.816], [7.554, 5.406, 20.232], [7.48, 1.801, 23.977], [3.977, 0.369, 22.448], [0.478, 4.244, 23.903], [7.219, 6.698, 18.697], [5.73, 9.456, 21.957], [2.227, 6.736, 22.138], [5.731, 2.952, 23.542], [2.229, 1.484, 22.154], [9.704, 9.363, 15.415], [5.726, 6.73, 22.146], [4.222, 5.425, 20.306], [2.224, 9.459, 21.952], [9.228, 4.208, 21.952], [2.229, 2.955, 23.538], [5.729, 1.48, 22.161], [2.145, 9.499, 19.709], [7.36, 8.189, 20.112], [9.227, 1.484, 22.156], [7.478, 0.366, 22.449], [0.25, 3.08, 20.158], [0.116, 6.981, 13.326], [2.999, 0.519, 12.362], [2.225, 8.2, 23.531], [1.306, 10.115, 17.849], [5.64, 3.79, 19.836], [0.475, 5.618, 22.43], [7.481, 4.242, 23.91], [9.22, 9.459, 21.955], [9.203, 4.133, 19.722], [10.344, 0.473, 16.514], [0.477, 7.048, 23.958], [9.969, 6.838, 15.834], [4.462, 9.954, 15.801], [10.43, 1.998, 15.238], [1.83, 2.386, 18.041], [8.901, 3.371, 17.804], [0.928, 4.386, 16.27], [0.577, 1.774, 12.549], [9.615, 5.807, 18.351], [9.222, 5.814, 13.088], [3.951, 5.768, 16.768], [2.809, 9.568, 16.626], [8.325, 8.329, 17.814], [5.562, 5.798, 15.844], [3.918, 6.239, 18.666], [7.036, 9.824, 14.832], [4.856, 5.747, 14.219], [0.828, 5.224, 11.489], [9.769, 2.51, 13.642], [2.562, 7.474, 19.322], [4.841, 9.269, 13.405], [2.225, 7.874, 16.18], [2.37, 3.817, 17.105], [7.498, 2.779, 19.887], [7.594, 1.424, 18.45], [7.922, 6.727, 13.951], [0.781, 6.528, 19.044]]}, "structure_after_r2SCAN": {"cell_angstrom": [10.5, 10.5, 29.0], "elements": "O O Si O Si O O O O O Si Si O O O O O O O Si O O Si O O O O O Si O O O O Si O Si O Si O O Si O O O Si O O O Si O Si Si Si Si Si O O O O O O O O O Si Si Si Si O Si O Si O O O Hf O O O O O O O Hf Hf O O O O O Hf Hf O O O O O O Hf Hf O O Hf O Hf O O Hf Hf O Hf Hf O O Hf O Hf O O Hf O O O O O O Hf O Hf O O Hf O O O Hf O Hf Hf O O Hf Hf O O O O O O O O O Nb O Nb O Ti Nb O O O Ti O O O Ti O Nb O Ti", "tags": "11101100100001111100010011001010101110101001101101000000001100000111111121221212111222211121221111211111122112211222122221212222112211121122211211111111111111111111111111", "positions_angstrom": [[2.694, 3.288, 11.764], [10.193, 4.648, 9.27], [1.203, 0.675, 9.042], [2.556, 7.418, 8.493], [2.1, 1.761, 11.747], [8.453, 1.23, 16.45], [2.048, 0.667, 7.666], [3.734, 3.728, 5.732], [1.241, 9.639, 9.592], [0.396, 8.59, 7.448], [4.088, 7.032, 8.143], [5.14, 9.681, 6.613], [4.251, 5.845, 7.055], [8.378, 1.765, 13.848], [6.264, 8.005, 15.44], [8.93, 3.963, 12.184], [0.328, 7.208, 9.693], [3.483, 5.646, 11.596], [7.866, 5.01, 7.343], [4.957, 4.532, 6.417], [5.914, 10.472, 7.815], [8.229, 10.447, 9.105], [1.022, 4.642, 8.306], [4.654, 8.32, 7.353], [3.998, 8.809, 11.124], [6.365, 8.947, 9.976], [7.579, 8.41, 7.644], [7.849, 2.363, 8.083], [7.551, 1.182, 15.098], [9.134, 9.117, 5.572], [6.135, 1.896, 15.383], [1.551, 3.405, 7.394], [7.296, 4.262, 9.736], [1.189, 8.236, 8.796], [5.99, 7.067, 11.794], [10.271, 5.871, 10.368], [1.732, 10.408, 15.395], [7.139, 3.821, 8.163], [6.352, 3.749, 12.017], [9.204, 5.132, 5.2], [2.311, 4.71, 11.057], [6.347, 9.361, 5.538], [3.873, 10.435, 5.94], [2.239, 4.772, 9.412], [5.3, 7.951, 10.638], [7.524, 7.031, 5.457], [8.24, 2.045, 10.653], [1.955, 1.531, 10.159], [2.306, 0.413, 6.082], [2.442, 8.765, 13.335], [7.704, 5.474, 5.795], [7.001, 9.549, 8.638], [0.225, 5.644, 5.588], [2.143, 3.384, 5.852], [7.676, 8.526, 6.018], [5.615, 3.677, 7.634], [6.231, 4.824, 5.388], [2.024, 1.841, 5.349], [4.903, 6.832, 9.5], [10.255, 1.393, 8.87], [0.423, 7.21, 5.132], [0.58, 5.734, 7.182], [1.295, 9.807, 5.417], [1.266, 4.502, 5.023], [0.193, 8.676, 5.857], [7.714, 3.514, 11.156], [5.794, 3.129, 16.39], [8.665, 1.48, 9.187], [8.96, 6.282, 11.204], [5.714, 9.393, 14.774], [2.617, 5.322, 18.397], [3.586, 9.549, 12.528], [9.615, 6.805, 22.193], [9.754, 4.506, 14.424], [7.865, 9.558, 23.967], [6.118, 8.269, 23.587], [3.953, 9.536, 18.265], [2.62, 4.286, 22.004], [6.606, 0.251, 18.216], [4.369, 1.875, 24.026], [0.591, 8.367, 19.624], [5.724, 7.822, 18.973], [6.35, 2.786, 17.901], [9.621, 3.027, 23.591], [0.867, 0.442, 22.493], [6.123, 4.277, 22.007], [0.871, 1.876, 24.02], [4.218, 3.492, 16.401], [6.676, 4.357, 15.817], [9.623, 0.617, 18.477], [9.616, 8.27, 23.586], [9.372, 9.447, 19.718], [4.362, 9.56, 23.961], [7.866, 7.118, 24.014], [4.311, 2.916, 19.952], [4.285, 0.072, 20.431], [0.746, 5.698, 20.421], [7.802, 6.361, 16.757], [7.867, 5.686, 22.487], [9.69, 5.01, 16.463], [7.828, 0.342, 20.308], [1.293, 0.569, 20.373], [6.022, 9.672, 19.79], [6.09, 5.348, 18.503], [2.351, 2.396, 20.125], [4.364, 7.12, 24.013], [4.367, 4.315, 23.959], [5.252, 5.367, 12.341], [1.011, 8.38, 14.683], [0.863, 9.561, 23.958], [4.365, 5.689, 22.487], [8.455, 8.119, 15.876], [7.952, 5.52, 20.304], [7.871, 1.873, 24.028], [4.368, 0.442, 22.499], [0.869, 4.316, 23.955], [7.583, 6.84, 18.799], [6.121, 9.528, 22.009], [2.618, 6.808, 22.189], [6.121, 3.024, 23.594], [2.62, 1.556, 22.205], [9.904, 9.547, 15.413], [6.117, 6.802, 22.197], [4.57, 5.52, 20.376], [2.614, 9.532, 22.003], [9.619, 4.281, 22.004], [2.62, 3.027, 23.589], [6.12, 1.552, 22.212], [2.502, 9.563, 19.718], [7.822, 8.314, 20.198], [9.618, 1.556, 22.207], [7.869, 0.439, 22.5], [0.636, 3.2, 20.151], [0.144, 7.209, 13.267], [3.11, 0.61, 12.314], [2.616, 8.272, 23.583], [1.581, 10.209, 17.866], [5.971, 3.9, 19.909], [0.866, 5.691, 22.482], [7.872, 4.314, 23.962], [9.611, 9.531, 22.007], [9.56, 4.25, 19.757], [10.604, 0.623, 16.518], [0.868, 7.12, 24.009], [10.159, 7.006, 15.815], [4.645, 10.089, 15.746], [10.651, 2.152, 15.252], [2.173, 2.426, 18.081], [9.173, 3.529, 17.844], [1.109, 4.529, 16.371], [0.676, 1.865, 12.536], [9.947, 5.939, 18.377], [9.32, 5.937, 13.083], [4.556, 6.372, 16.825], [3.021, 9.623, 16.614], [8.644, 8.538, 17.86], [5.947, 6.064, 15.695], [4.331, 6.404, 18.725], [7.206, 10.101, 14.8], [5.015, 5.743, 14.211], [0.829, 5.261, 11.503], [9.946, 2.68, 13.666], [2.904, 7.538, 19.446], [5.036, 9.461, 13.322], [2.358, 7.951, 16.158], [2.566, 3.893, 17.166], [7.86, 2.892, 19.96], [7.905, 1.578, 18.503], [8.011, 6.704, 14.066], [1.145, 6.631, 19.059]]}, "run_times": ["melt and quench of 2 cells with the learned potential PET-MAD, 64 runs (170 atoms): 3,146 to 6,176 s each on 4 vCPUs (AMD EPYC, Intel Xeon).", "r²SCAN relaxation, 128 runs (170 atoms): 121 to 944 s each on 16 vCPUs (AMD EPYC, Intel Xeon).", "HSE06 single point, 4 runs (170 atoms): 525 to 1,645 s each on 16 vCPUs (AMD EPYC, Intel Xeon)."]}